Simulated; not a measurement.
{"formula": "Cu6MgOF11", "space_group": "P1", "property": "relaxed structure and formation energy", "method": {"name": "r²SCAN+U (U = 3 eV on Cu)", "program": "dft", "known_error": "On oxides, oxysalts and halides of mono- and divalent Cu in our tests, each left out of the fit of its elements' energies, it missed measured formation enthalpies by 0.02 eV per atom on average. Its competing phases and elements may have used any of our builds. Put on one zero, their energies agreed within 0.13 meV per atom in nine of ten, but about one magnetic run in fifty ended in another state."}, "notes": ["DFT took every step of the relaxation. No distortion of lower symmetry was looked for, except any that an order of spins or orbitals brings, so the crystal may be unstable against one.", "The hull is built from a list of measured and predicted phases of these elements, in the same method. Most of those were relaxed by a learned potential and then loosely by DFT, which in a few left the potential's cell as it was.", "The energies of the metals with a U, and of O₂, F₂ and Cl₂, each have a shift that is fitted to measured formation enthalpies.", "A label such as Cu1 counts that element's sites, in the structure's order.", "The formation energy is relative to Cu's fitted energy, hcp Mg, O₂'s fitted energy and F₂'s fitted energy.", "In our tests on five chlorides and bromides, the gap in r²SCAN with a U was up to 1.5 eV too narrow. We have tested no fluoride, whose gap may be several eV too narrow.", "r²SCAN+U can choose the wrong magnetic order, or give one to a crystal that really has none."], "caution": "Some of these results are doubtful; see the notes after them.", "values": {"formation_energy_eV_per_atom": -1.934, "energy_above_hull_meV_per_atom": 97, "band_gap_eV": 0.86, "gap_is_direct": false, "least_direct_gap_eV": 0.88, "density_g_per_cm3": 4.63, "volume_Å3_per_atom": 11.91, "magnetic_order": "ferrimagnetic", "kind_of_order_is_decided_in_this_method": false, "net_moment_μB_per_formula_unit": 3.0, "dimensions_of_bonding": 3, "is_polar": true, "nearest_neighbours_Å": {"Cu–O": 1.88, "Cu–F": 1.89, "Mg–F": 1.95}, "neighbours": {"Cu1": "6 F (4 at 1.89 to 1.99 and 2 at 2.28 to 2.30 Å) [CuF₆ octahedron, uneven bonds, angles 78 to 103°]", "Cu2": "6 F at 1.91 to 2.31 Å [CuF₆ octahedron, uneven bonds, angles 77 to 104°]", "Cu3": "1 O at 1.88 Å and 5 F at 1.94 to 2.29 Å [CuOF₅ octahedron, uneven bonds, angles 80 to 101°]", "Cu4": "1 O at 1.91 Å and 3 F (1 at 2.02, 1 at 2.11 and 1 at 2.44 Å) [CuOF₃, with angles of 87 to 127°; 2 more F at 2.83 to 2.86 Å]", "Cu5": "5 F (3 at 1.90 to 2.02 and 2 at 2.42 to 2.54 Å) and 1 O at 1.91 Å [CuF₅O octahedron, uneven bonds, angles 82 to 97°]", "Cu6": "1 O at 1.91 Å and 5 F (4 at 1.96 to 2.16 and 1 at 2.45 Å) [CuOF₅ octahedron, uneven bonds, angles 73 to 120°]", "Mg": "6 F at 1.95 to 2.10 Å [MgF₆ octahedron, angles 79 to 102°]", "O": "4 Cu (1 at 1.88 and 3 at 1.91 Å)", "F1 and F9": "2 Cu (1 at 1.89 to 1.92 and 1 at 2.30 to 2.31 Å) and 1 Mg at 1.95 to 1.97 Å", "F2, F8 and F11": "3 Cu at 1.91 to 2.16 Å", "F3": "3 Cu (1 at 1.90, 1 at 2.19 and 1 at 2.20 Å)", "F4": "3 Cu (1 at 1.94, 1 at 2.45 and 1 at 2.54 Å) and 1 Mg at 2.00 Å", "F5 and F6": "1 Mg at 1.97 to 2.10 Å and 2 Cu at 1.96 to 2.02 Å", "F7": "3 Cu (1 at 1.97, 1 at 2.42 and 1 at 2.44 Å) and 1 Mg at 2.00 Å", "F10": "4 Cu at 2.02 to 2.29 Å"}, "shortest_distances_of_other_pairs_Å": {"Cu–Cu": 2.66, "Cu–Mg": 2.97}, "lowest_mixture_of_other_formulas": [{"formula": "CuF2", "space_group": "P2_1/c", "share_of_atoms": 0.632, "formation_energy_eV_per_atom": -1.878, "structure_is_from": "the Materials Project"}, {"formula": "MgF2", "space_group": "P4_2/mnm", "share_of_atoms": 0.158, "formation_energy_eV_per_atom": -3.849, "structure_is_from": "the Materials Project"}, {"formula": "Cu2OF2", "space_group": "C2/c", "share_of_atoms": 0.132, "formation_energy_eV_per_atom": -1.458, "structure_is_from": "our own calculations"}, {"formula": "Cu2O", "space_group": "Pn-3m", "share_of_atoms": 0.079, "formation_energy_eV_per_atom": -0.575, "structure_is_from": "the Materials Project"}], "energy_above_that_mixture_meV_per_atom": 97, "lower_form_from_a_second_start": {"space_group": "P1", "cell": {"a": 5.341, "b": 5.111, "c": 8.548, "alpha": 88.67, "beta": 89.02, "gamma": 78.68}, "sites": [["Cu", "1a", 0, 0, 0], ["Cu", "1a", 0.0163, 0.9749, 0.6321], ["Cu", "1a", -0.0555, 0.4103, 0.3434], ["Cu", "1a", 0.3089, 0.4055, 0.5768], ["Cu", "1a", 0.4374, 0.9358, 0.3414], ["Cu", "1a", 0.449, 0.4456, 0.1266], ["Mg", "1a", 0.5175, 0.9435, 0.8165], ["O", "1a", 0.1704, 0.1472, 0.4643], ["F", "1a", 0.1786, 0.1767, 0.7915], ["F", "1a", 0.1126, 0.2343, 0.1428], ["F", "1a", 0.2536, 0.6611, 0.2866], ["F", "1a", 0.3548, 0.7537, -0.0173], ["F", "1a", 0.424, 0.7013, 0.6595], ["F", "1a", 0.6257, 0.1906, 0.9815], ["F", "1a", 0.6193, 1.1621, 0.6379], ["F", "1a", 0.7246, 0.7039, 0.2374], ["F", "1a", 0.8865, 0.8035, 0.8276], ["F", "1a", 0.6197, 0.2243, 0.3063], ["F", "1a", 0.971, 0.6366, 0.5359]]}}, "structure": {"cell": {"a": 5.193, "b": 5.423, "c": 8.076, "alpha": 93.26, "beta": 91.04, "gamma": 85.28}, "sites": [["Cu", "1a", 0, 0, 0], ["Cu", "1a", 0.0419, 0.7015, 0.6525], ["Cu", "1a", 0.0259, 0.3391, 0.3376], ["Cu", "1a", 0.524, 0.2971, 0.5584], ["Cu", "1a", 0.5109, 0.8345, 0.342], ["Cu", "1a", 0.4927, 0.2291, 0.1589], ["Mg", "1a", 0.5196, 0.841, 0.8296], ["O", "1a", 0.3513, 0.1653, 0.3669], ["F", "1a", 0.1895, -0.0076, 0.7444], ["F", "1a", 0.1249, 0.3039, 0.0874], ["F", "1a", 0.2171, 0.6783, 0.4065], ["F", "1a", 0.3386, 0.8392, 0.0453], ["F", "1a", 0.3718, 0.5393, 0.7366], ["F", "1a", 0.6562, 0.1643, 0.9417], ["F", "1a", 0.7001, 0.8788, 0.6165], ["F", "1a", 0.7042, 0.5215, 0.275], ["F", "1a", 0.8563, 0.7118, 0.9109], ["F", "1a", 0.8005, 0.0087, 0.2496], ["F", "1a", 0.9085, 0.3973, 0.5742]], "relaxed_in": "r²SCAN+U (U = 3 eV on Cu)", "before_relaxation": {"source": "a calculated one from the Materials Project", "space_group": "P1", "cell": {"a": 4.98, "b": 5.423, "c": 8.71, "alpha": 93.04, "beta": 90.99, "gamma": 90.02}, "sites": [["Cu", "1a", 0, 0, 0], ["Cu", "1a", 0.008, 0.7235, 0.6282], ["Cu", "1a", 0.0254, 0.3447, 0.3083], ["Cu", "1a", 0.4471, 0.3155, 0.5465], ["Cu", "1a", 0.5064, 0.8672, 0.314], ["Cu", "1a", 0.5258, 0.4722, 0.0147], ["Mg", "1a", 0.507, 0.8766, 0.8059], ["O", "1a", 0.3169, 0.1498, 0.3767], ["F", "1a", 0.1784, 0.016, 0.7281], ["F", "1a", 0.1936, 0.3034, 0.0648], ["F", "1a", 0.2278, 0.6526, 0.388], ["F", "1a", 0.3335, 0.8042, 0.0139], ["F", "1a", 0.3376, 0.5506, 0.7166], ["F", "1a", 0.6794, 0.172, 0.9109], ["F", "1a", 0.6791, 0.9108, 0.6053], ["F", "1a", 0.7136, 0.5666, 0.2384], ["F", "1a", 0.8031, 0.6937, 0.9058], ["F", "1a", 0.8048, 0.0551, 0.2335], ["F", "1a", 0.8241, 0.4276, 0.5487]]}}, "notes_on_the_results": {"notes": ["A second start reached a lower form with another magnetic state, so the kind of order isn't decided.", "The crystal's relaxation moved far from the starting structure.", "Through its 0 to 1 O and 3 to 6 F, each Cu shares a face with 0 to 1 Cu, edges with 1 to 4 Cu and 0 to 2 Mg, and corners with 2 to 9 Cu (Cu–F/O–Cu 102 to 140°) and 0 to 2 Mg. Through its 6 F, Mg shares edges with 5 Cu, and corners with 4 Cu.", "Started from a learned potential's guess instead, DFT relaxes the crystal into another form, with space group P1 and 12.04 Å³ per atom, which is 13 meV per atom lower. That form is ferromagnetic, with moments of up to 0.73 μB within atomic spheres.", "Neighbours in that form: Cu1 has 5 F at 1.91 to 2.26 Å [distorted CuF₅ square pyramid]. Cu2 and Cu3 have 1 O at 1.92 Å and 5 F at 1.93 to 2.36 Å. Cu4 has 5 F (3 at 1.90 to 1.99, 1 at 2.32 and 1 at 2.77 Å) and 1 O at 1.92 Å [1 more F at 2.89 Å]. Cu5 has 1 O at 1.92 Å and 4 F (3 at 1.93 to 1.96 and 1 at 2.68 Å) [1 more F at 2.95 Å]. Cu6 has 6 F (4 at 1.92 to 2.01 and 2 at 2.27 to 2.38 Å). Mg has 6 F at 1.96 to 2.08 Å [MgF₆ octahedron, angles 79 to 107°]. O has 4 Cu at 1.92 Å. F1 has 1 Mg at 1.97 Å and 3 Cu (1 at 2.03, 1 at 2.26 and 1 at 2.32 Å). F2 has 4 Cu (3 at 1.91 to 2.27 and 1 at 2.68 Å). F3 has 4 Cu (2 at 1.93, 1 at 2.32 and 1 at 2.77 Å, the nearest two 108° apart). F4, F6 and F9 have 2 Cu at 1.92 to 2.06 Å and 1 Mg at 1.96 to 2.08 Å. F5 has 2 Cu at 1.90 and 2.36 Å and 1 Mg at 1.98 Å. F7 has 2 Cu at 1.94 and 2.15 Å and 1 Mg at 2.00 Å. F8 has 3 Cu (1 at 1.93, 1 at 1.96 and 1 at 2.38 Å, the nearest two 123° apart). F10 has 3 Cu (1 at 1.94, 1 at 2.01 and 1 at 2.17 Å). F11 has 3 Cu (2 at 1.99 and 1 at 2.06 Å). The shortest Cu–Cu distance is 2.81 Å and Cu–Mg 3.10 Å.", "The other values and the later notes are of the crystal, and not of that form.", "Another structure of this formula, one from the Materials Project in space group P1 too but with its atoms arranged differently, lies 12 meV per atom below the crystal. That structure has a formation energy of −1.946 eV per atom and 11.7 Å³ per atom, and is listed with 19 atoms in its primitive cell. On its own mesh of k-points, that structure's gap is zero in r²SCAN+U (a full calculation may find another magnetic order, and a gap that differs by about 1 eV).", "The magnetic order is undecided, since the lowest states are too close to rank with confidence.", "Occupations of the d shells' natural orbitals, out of 1 for each spin, with U = 3 eV on Cu: Cu1, majority 1.00 × 3, 0.99 × 2 and minority 1.00 × 3, 0.99, 0.22; Cu2, majority 1.00 × 3, 0.99 × 2 and minority 1.00 × 3, 0.99, 0.22; Cu3, majority 1.00 × 2, 0.99 × 3 and minority 1.00 × 3, 0.99, 0.28; Cu4, majority 1.00 × 3, 0.98, 0.96 and minority 1.00, 0.99, 0.98, 0.97, 0.92. Other sites are left out.", "The electrons with a U may settle in several states, and this is the lowest that a search found in this cell.", "The band gap is indirect, from a point near k = (0.11, −0.21, 0.33) to a point near k = (0.16, 0.35, 0.12). Both edges of the gap belong to the minority spin. The least direct gap within one spin lies at a point near k = (0.12, 0.33, 0.15). Here k is in the reciprocal axes of the conventional cell."]}, "run_times": {"relaxation_and_ground_state": ["The learned potential PET-MAD, first guess at the structure, which DFT may not use (19 atoms): 16 s on 4 vCPUs (Intel Xeon).", "r²SCAN+U single point, 136 runs: from 19 s (19 atoms, 36 k-points, spin-polarised) to 5.8 min (38 atoms, 216 k-points, spin-polarised) on 16 vCPUs (Intel Xeon), summing to 3.3 h.", "r²SCAN+U single point, 4 runs (19 atoms, 24 k-points, spin-polarised, light settings): 25 to 38 s each on 4 vCPUs (Intel Xeon), summing to 2.1 min.", "r²SCAN+U search for the lowest filling of the orbitals, 4 runs (19 atoms, 12 k-points, spin-polarised, light settings): 56 s to 12 min each on 4 vCPUs (Intel Xeon), summing to 25 min.", "r²SCAN+U relaxation, 12 runs (spin-polarised): from 55 s (19 atoms, 90 k-points, 2 steps) to 26 min (38 atoms, 96 k-points, 18 steps) on 16 vCPUs (Intel Xeon), summing to 1.7 h.", "r²SCAN+U single point with band energies, 2 runs (19 atoms, 168 k-points, spin-polarised): 76 s (bands at 60 k-points) and 2.8 min (bands at 263 k-points) on 16 vCPUs (Intel Xeon).", "Together these used 83 vCPU-hours."]}}